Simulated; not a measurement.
{"material": "amorphous Lu₀.₆Sr₀.₄O₀.₇₉N₀.₃₄ on GaN", "family": "amorphous insulators on GaN and silicon carbide", "design": {"channel": "GaN", "host": "Lu", "guest": "Sr", "share": 0.4, "nitrogen": 0.3}, "what": "one cell of amorphous Lu₀.₆Sr₀.₄O₀.₇₉N₀.₃₄", "formula": "Lu28Sr19N16O37", "method": "Quenched from the melt with the learned potential PET-MAD, which also gave the vibrations, and relaxed with its cell in r²SCAN (our DFT code). The gap with vibrations is from one snapshot, so its difference from the gap at rest is noisy. A gap is at Γ. It passes over one filled level for every 20 anions, and up to as many empty ones that are spread over fewer than ten atoms. The optical permittivity is from r²SCAN in VASP.", "check_against_measurements": {"summary": "Barriers for holes were compared with 18 photoemission values from three groups, mostly of simple oxides on GaN. A change of insulator within one group's values was 0.63 eV off, against 1.03 eV for predicting no change, but among the metal oxides alone it was hardly better than predicting no change. Barriers for electrons failed the same check (1.6 eV off, no better than no change), and oxynitrides, the interface's own dipole and the other properties are unchecked.", "properties": {"barrier for holes": {"bar": "missed, with an error in a change of 0.63 eV, where 0.5 was allowed and predicting no change gives 1.03", "least_change_taken_as_resolved": "0.65 eV"}}, "failed": {"barrier for electrons": "an error in a change of 1.63 eV, against a bar of 0.50 and 1.60 for predicting no change"}}, "known_limit": "Against 12 measured cases on GaN and SiC, ten of this method's conduction edges were within about 0.8 eV, as often high as low. MgO's was about 3 eV too low, and that of an oxide of Al and Ti 1.5 eV too high. So a change in the barrier for electrons between insulators was no better than predicting none.", "caveats": ["By our own rule, a cell is partly crystallised if its cations' strongest Bragg peak is over half a perfect crystal's. Glassy ones have 0.15 to 0.4 of it, and some lie between.", "The hybrid's gaps of these glasses can miss those of real films by about 2 eV either way. Silica's is 9.9 eV against a measured 8.9 (Afanas'ev and Stesmans, 2000), and MgO's barriers on GaN are 2.3 eV for holes and 0.1 for electrons, against a measured 1.2 and 2.8 (Supardan and colleagues, 2019)."], "quench_ps": 13.8, "partly_crystallised": false, "density_g_cm3": 7.051, "optical_permittivity_zz": 4.102, "gap_ev": {"r2scan": 1.637, "hse06": 2.355, "dielectric_dependent_pbe0": 3.026, "dielectric_dependent_pbe0_with_vibrations": 3.026}, "cations": {"Lu": {"anions_around": 5.071, "median_bond_angstrom": 2.21}, "Sr": {"anions_around": 5.211, "median_bond_angstrom": 2.583}}, "largest_force_left_ev_angstrom": 0.019, "structure_from_learned_potential": {"lattice_angstrom": [[12.005, 0.0, 0.0], [0.0, 12.005, 0.0], [0.0, 0.0, 12.005]], "sites_fractional": [["O", 0.7186, 0.9775, 0.9299], ["Sr", 0.4905, 0.0235, 0.3698], ["N", 0.6772, 0.4435, 0.7417], ["O", 0.9779, 0.1398, 0.1662], ["Lu", 0.0159, 0.941, 0.5211], ["Sr", 0.3013, 0.4685, 0.4374], ["N", 0.1312, 0.0433, 0.4309], ["Lu", 0.9993, 0.7186, 0.273], ["O", 0.1132, 0.095, 0.9666], ["O", 0.7599, 0.188, 0.6992], ["Lu", 0.1982, 0.9529, 0.2903], ["N", 0.9477, 0.7808, 0.4388], ["Sr", 0.5793, 0.4089, 0.3556], ["O", 0.6133, 0.2824, 0.9215], ["N", 0.5219, 0.0785, 0.1279], ["Lu", 0.2495, 0.416, 0.9819], ["Lu", 0.0242, 0.8345, 0.7514], ["Lu", 0.407, 0.9372, 0.1283], ["N", 0.3992, 0.2229, 0.3845], ["Lu", 0.5081, 0.3872, 0.8127], ["O", 0.4285, 0.7714, 0.6572], ["O", 0.9547, 0.552, 0.5042], ["Sr", 0.4746, 0.2269, 0.5709], ["Lu", 0.7622, 0.3584, 0.5891], ["N", 0.1408, 0.6101, 0.3396], ["O", 0.5196, 0.3476, 0.1715], ["Sr", 0.5548, 0.579, 0.599], ["O", 0.4452, 0.5691, 0.3445], ["N", 0.1343, 0.8159, 0.6073], ["Sr", 0.9685, 0.1749, 0.3662], ["Sr", 0.3169, 0.1221, 0.9343], ["N", 0.4937, 0.7718, 0.1143], ["Lu", 0.2207, 0.2054, 0.4287], ["N", 0.2705, 0.0656, 0.1763], ["N", 0.9344, 0.3802, 0.7221], ["N", 0.7256, 0.5057, 0.4832], ["Sr", 0.4629, 0.7632, 0.9084], ["O", 0.6363, 0.7267, 0.7782], ["O", 0.5153, 0.5349, 0.9156], ["Sr", 0.0091, 0.5505, 0.8378], ["Lu", 0.8046, 0.61, 0.1183], ["Lu", 0.822, 0.6603, 0.557], ["Lu", 0.8346, 0.0507, 0.7858], ["N", 0.1761, 0.2806, 0.5922], ["O", 0.9445, 0.5384, 0.2086], ["O", 0.2653, 0.5293, 0.1174], ["Sr", 0.9133, 0.3261, 0.1015], ["O", 0.7972, 0.4557, 0.9752], ["Lu", 0.0336, 0.4032, 0.5736], ["Lu", 0.4068, 0.2112, 0.196], ["O", 0.8228, 0.7579, 0.22], ["O", 0.3456, 0.9187, 0.9608], ["Sr", 0.0612, 0.1937, 0.7572], ["Sr", 0.3111, 0.9009, 0.5499], ["O", 0.3013, 0.27, 0.0679], ["O", 0.2025, 0.5005, 0.8338], ["O", 0.736, 0.9385, 0.6961], ["Lu", 0.1507, 0.1997, 0.1389], ["Lu", 0.2665, 0.3951, 0.7006], ["O", 0.0946, 0.3745, 0.0516], ["O", 0.1753, 0.5336, 0.5978], ["Sr", 0.707, 0.1471, 0.2723], ["Lu", 0.7953, 0.3273, 0.8319], ["O", 0.6628, 0.2317, 0.4864], ["O", 0.8956, 0.1821, 0.8958], ["Sr", 0.152, 0.8771, 0.9983], ["O", 0.7678, 0.7023, 0.9724], ["Lu", 0.8564, 0.4607, 0.3675], ["Sr", 0.5405, 0.742, 0.3331], ["O", 0.1167, 0.8237, 0.1902], ["Sr", 0.6806, 0.8641, 0.1098], ["O", 0.12, 0.7401, 0.8571], ["O", 0.6649, 0.5314, 0.1673], ["Sr", 0.4724, 0.5519, 0.1233], ["Lu", 0.6294, 0.1197, 0.9912], ["O", 0.6629, 0.947, 0.2931], ["N", 0.3557, 0.8768, 0.335], ["Lu", 0.7146, 0.0793, 0.5633], ["N", 0.4301, 0.423, 0.638], ["Lu", 0.1222, 0.4717, 0.2151], ["O", 0.9038, 0.3291, 0.474], ["O", 0.3416, 0.307, 0.8407], ["O", 0.9351, 0.9206, 0.8954], ["O", 0.8443, 0.0231, 0.4501], ["O", 0.7727, 0.3448, 0.2544], ["Lu", 0.6805, 0.5732, 0.8682], ["Lu", 0.0907, 0.6654, 0.5028], ["Lu", 0.7877, 0.8606, 0.3822], ["Lu", 0.9466, 0.0649, 0.0115], ["O", 0.8893, 0.7179, 0.729], ["Lu", 0.6695, 0.3638, 0.0931], ["Sr", 0.2584, 0.6717, 0.7279], ["O", 0.7509, 0.1934, 0.0851], ["N", 0.6807, 0.7705, 0.5002], ["O", 0.9792, 0.0142, 0.6859], ["Sr", 0.2907, 0.6969, 0.239], ["Lu", 0.5911, 0.8477, 0.6341], ["O", 0.5448, 0.0131, 0.5654], ["Lu", 0.7779, 0.8183, 0.8406], ["N", 0.1368, 0.3086, 0.2994]]}, "structure_after_r2scan": {"lattice_angstrom": [[12.259, 0.071, 0.258], [0.071, 11.858, -0.174], [0.258, -0.174, 11.965]], "sites_fractional": [["O", 0.7034, 0.975, 0.9232], ["Sr", 0.4969, 0.0063, 0.3701], ["N", 0.6788, 0.4419, 0.7438], ["O", 0.9869, 0.1449, 0.1566], ["Lu", 0.0101, 0.9419, 0.5211], ["Sr", 0.297, 0.4633, 0.4376], ["N", 0.1177, 0.0485, 0.427], ["Lu", 0.999, 0.7174, 0.2719], ["O", 0.1219, 0.0824, 0.9366], ["O", 0.7634, 0.1933, 0.6978], ["Lu", 0.193, 0.9568, 0.2848], ["N", 0.9413, 0.7793, 0.4406], ["Sr", 0.577, 0.4067, 0.3646], ["O", 0.6063, 0.2849, 0.9278], ["N", 0.5226, 0.07, 0.1339], ["Lu", 0.2513, 0.4142, 0.9808], ["Lu", 0.0225, 0.842, 0.7545], ["Lu", 0.4085, 0.9294, 0.1312], ["N", 0.3955, 0.2104, 0.3859], ["Lu", 0.511, 0.3844, 0.8121], ["O", 0.4287, 0.7739, 0.658], ["O", 0.9496, 0.5511, 0.5126], ["Sr", 0.4656, 0.2222, 0.57], ["Lu", 0.752, 0.3612, 0.5832], ["N", 0.1372, 0.6138, 0.3398], ["O", 0.5273, 0.3378, 0.1825], ["Sr", 0.5541, 0.5857, 0.6093], ["O", 0.4428, 0.5646, 0.3434], ["N", 0.1311, 0.8195, 0.6042], ["Sr", 0.9629, 0.1711, 0.3613], ["Sr", 0.3201, 0.1161, 0.9385], ["N", 0.5, 0.7644, 0.1162], ["Lu", 0.217, 0.2025, 0.4301], ["N", 0.2651, 0.0631, 0.1619], ["N", 0.9481, 0.383, 0.7344], ["N", 0.7223, 0.5113, 0.4789], ["Sr", 0.4671, 0.754, 0.9086], ["O", 0.6374, 0.722, 0.7742], ["O", 0.5138, 0.5342, 0.9157], ["Sr", 0.015, 0.5574, 0.8391], ["Lu", 0.8045, 0.6064, 0.1156], ["Lu", 0.8203, 0.6698, 0.5574], ["Lu", 0.8283, 0.054, 0.788], ["N", 0.1796, 0.2827, 0.5934], ["O", 0.9471, 0.5392, 0.2028], ["O", 0.2664, 0.5298, 0.1184], ["Sr", 0.9152, 0.3258, 0.0927], ["O", 0.7946, 0.4566, 0.9775], ["Lu", 0.0322, 0.4016, 0.5766], ["Lu", 0.4071, 0.2059, 0.1991], ["O", 0.816, 0.7519, 0.2255], ["O", 0.3529, 0.9103, 0.9614], ["Sr", 0.067, 0.1907, 0.7546], ["Sr", 0.3062, 0.8959, 0.5412], ["O", 0.309, 0.274, 0.0711], ["O", 0.2062, 0.5066, 0.8379], ["O", 0.7316, 0.9431, 0.6932], ["Lu", 0.1554, 0.2085, 0.1456], ["Lu", 0.2693, 0.3965, 0.7024], ["O", 0.0999, 0.3697, 0.0538], ["O", 0.1701, 0.5353, 0.5999], ["Sr", 0.6955, 0.1569, 0.2738], ["Lu", 0.8044, 0.331, 0.8265], ["O", 0.6565, 0.2358, 0.4884], ["O", 0.8983, 0.1856, 0.8979], ["Sr", 0.1643, 0.8759, 0.0019], ["O", 0.7695, 0.7026, 0.9717], ["Lu", 0.8594, 0.4625, 0.3688], ["Sr", 0.5852, 0.6986, 0.3154], ["O", 0.1096, 0.8264, 0.1909], ["Sr", 0.6814, 0.8688, 0.1084], ["O", 0.1159, 0.7466, 0.8571], ["O", 0.6602, 0.5401, 0.174], ["Sr", 0.4674, 0.5398, 0.1226], ["Lu", 0.6247, 0.1207, 0.9947], ["O", 0.6763, 0.9573, 0.2917], ["N", 0.3449, 0.8848, 0.3308], ["Lu", 0.7121, 0.0818, 0.5658], ["N", 0.4322, 0.4252, 0.6366], ["Lu", 0.123, 0.4748, 0.2174], ["O", 0.9011, 0.3296, 0.4762], ["O", 0.344, 0.3041, 0.8372], ["O", 0.919, 0.9234, 0.895], ["O", 0.8454, 0.0259, 0.4557], ["O", 0.7772, 0.3511, 0.2514], ["Lu", 0.6791, 0.5719, 0.8719], ["Lu", 0.0834, 0.6652, 0.5066], ["Lu", 0.7886, 0.8648, 0.3827], ["Lu", 0.964, 0.0657, 0.9997], ["O", 0.8917, 0.7259, 0.7237], ["Lu", 0.6714, 0.3639, 0.094], ["Sr", 0.2561, 0.6772, 0.725], ["O", 0.7447, 0.1941, 0.0857], ["N", 0.6781, 0.7758, 0.4963], ["O", 0.9744, 0.0155, 0.6886], ["Sr", 0.3012, 0.6967, 0.2551], ["Lu", 0.5884, 0.8536, 0.6343], ["O", 0.5438, 0.0178, 0.57], ["Lu", 0.7726, 0.8176, 0.8376], ["N", 0.1413, 0.3127, 0.3047]]}, "run_times": ["r²SCAN and HSE06 on the channel's crystal in our DFT code (4 atoms): 11 s on 16 vCPUs (Intel Xeon).", "melt, quench and vibrations of the glass with PET-MAD, 6 runs (100 atoms): 1,639 to 1,878 s each on 4 vCPUs (AMD EPYC).", "r²SCAN relaxation of the glass in our DFT code, 6 runs (100 atoms): 464 to 709 s each on 16 vCPUs (AMD EPYC, Intel Xeon).", "levels of the glass in our DFT code, once with HSE06 and twice with dielectric-dependent PBE0, 6 runs (100 atoms): 553 to 1,160 s each on 16 vCPUs (AMD EPYC, Intel Xeon).", "melt and quench of the insulator on the channel with PET-MAD, 10 runs (282 atoms): 758 to 1,729 s each on 16 vCPUs (AMD EPYC, Intel Xeon).", "r²SCAN relaxation of the stack in our DFT code, 10 runs (372 atoms): 607 to 1,514 s each on 16 vCPUs (AMD EPYC, Intel Xeon)."]}